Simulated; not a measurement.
{"formula": "MgGeO3", "space_group": "C2/c", "property": "band gap", "method": {"name": "HSE06, without phonons or spin–orbit coupling, but for the values that name the coupling", "program": "dft"}, "notes": ["Coordinates of k are in the reciprocal axes of the conventional cell."], "structure": {"cell": {"a": 9.603, "b": 8.932, "c": 5.162, "beta": 100.84}, "sites": [["Mg", "4e", 0, 0.0925, 0.25], ["Mg", "4e", 0, 0.7304, 0.25], ["Ge", "8f", 0.1997, 0.4052, 0.29], ["O", "8f", 0.116, 0.0904, 0.6309], ["O", "8f", 0.1172, 0.2566, 0.1182], ["O", "8f", 0.1389, 0.4302, 0.5982]], "relaxed_in": "r²SCAN", "starting_structure": "a measured one from the Crystallography Open Database"}, "values": {"band_gap_eV": 4.59, "gap_type": "indirect", "valence_top_at": "zone-boundary point k = (1, 0, 0)", "conduction_bottom_at": "Γ", "least_direct_gap_eV": 4.73, "least_direct_gap_at": "Γ", "band_gap_with_spin_orbit_eV": 4.59}, "measured": ["Measured on MgGeO3 (Pbca): optical gap 5.68 eV (polycrystal, 295 K, diffuse reflectance)."], "ground_state": {"method": "r²SCAN", "program": "dft", "energy_above_hull_meV_per_atom": 0, "band_gap_eV": 3.45, "magnetic_order": "none"}, "notes_on_the_results": {"notes": ["Spin–orbit coupling doesn't change the gap in r²SCAN on this structure, and so is taken not to change HSE06's."], "on_the_method": {"known_error": "In our tests on crystals other than halides to which it gave 4 to 6 eV, HSE06 missed 14 measured band gaps by 0.4 eV on average, nearly always too narrow, and 28 edges of absorption by as much, either way."}}, "run_times": {"this_property": ["HSE06 single point with band energies (20 atoms, 30 k-points, bands at 1 k-point): 75 s on 16 vCPUs (AMD EPYC).", "r²SCAN+SOC single point with band energies (20 atoms, 48 k-points, with a search for the band edges): 4.0 min on 16 vCPUs (AMD EPYC).", "Together these used 83 vCPU-minutes.", "Of these, the runs added for a study of the band edges with spin–orbit coupling used 63 vCPU-minutes."]}}